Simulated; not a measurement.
{"formula": "Th2CoB10", "space_group": "Pbam", "property": "relaxed structure and formation energy", "method": {"name": "r²SCAN", "program": "our DFT code", "known_error": "On alloys and other crystals with few anions or none in our tests, it missed measured formation enthalpies by 0.05 eV per atom and volumes by 1.5% on average. Its competing phases and elements may have used one too. Put on one zero, their energies agreed within 0.13 meV per atom in nine of ten, but about one magnetic run in fifty ended in another state."}, "notes": ["A learned potential took the relaxation's first steps, and DFT finished it. No distortion of lower symmetry was looked for, except any that an order of spins or orbitals brings, so the crystal may be unstable against one.", "The values with spin–orbit coupling rest on a further run, with no atom moved. All the others leave it out. In our tests on ThN and ThTe, the coupling raised the formation energy by 0.01 eV per atom in our DFT code, but by 0.06 and 0.03 in VASP.", "The hull is built from a list of measured and predicted phases of these elements, in the same method. Most of those were relaxed by a learned potential and then loosely by DFT, which in a few left the potential's cell as it was.", "In our tests the cohesive energies of 22 transition metals missed by 0.4 eV per atom on average, and a compound carries its elements' errors in proportion.", "In our tests the cohesive energies of Th to Cm missed by up to 1 eV per atom.", "The states at the Fermi level are averaged over about 0.1 eV.", "A label such as B1 counts that element's sites, in the structure's order.", "The formation energy is relative to fcc Th, ferromagnetic fcc Co (lower in r²SCAN than its usual form) and α-rhombohedral B.", "Our list of phases has no other structure of this formula, so none was compared.", "r²SCAN puts the magnetic metals Cr, Fe and Co too low in energy beside many of their compounds, so one that has been made can seem unstable, most of all where that element is among its competing phases. In our tests, the formation energies of CoSb, Co₂P, Zr₂Co, HfCo₂, FeGe, FeSi and Cr₃Si lay about 0.1 to 0.2 eV per atom above measured ones, but those of Pt's alloys with Cr or Fe (CrPt₃, FePt, FePt₃ and Fe₃Pt) lay about as far below.", "Thorium has no stable isotope, so this crystal is radioactive."], "structure": {"cell": {"a": 5.614, "b": 11.202, "c": 4.178}, "sites": [["Th", "4g", 0.1988, 0.3659, 0], ["Co", "2b", 0, 0, 0.5], ["B", "4h", 0.0344, 0.1871, 0.5], ["B", "4h", 0.1275, 0.54, 0.5], ["B", "4h", 0.1531, 0.6971, 0.5], ["B", "8i", 0.2001, 0.1131, 0.2003]], "relaxed_in": "r²SCAN", "before_relaxation": {"source": "a measured one from the Crystallography Open Database", "space_group": "Pbam", "cell": {"a": 5.624, "b": 11.228, "c": 4.185}, "sites": [["Th", "4g", 0.1992, 0.3657, 0], ["Co", "2b", 0, 0, 0.5], ["B", "4h", 0.035, 0.188, 0.5], ["B", "4h", 0.126, 0.5387, 0.5], ["B", "4h", 0.155, 0.697, 0.5], ["B", "8i", 0.2, 0.1133, 0.204]]}}, "values": {"formation_energy_eV_per_atom": -0.644, "energy_above_hull_meV_per_atom": 0, "cohesive_energy_eV_per_atom": 6.68, "band_gap_eV": 0.0, "states_at_fermi_level_per_eV_per_atom": 0.18, "unenhanced_sommerfeld_coefficient_mJ_per_K2_per_mol_of_atoms": 0.43, "density_g_per_cm3": 7.98, "volume_Å3_per_atom": 10.11, "magnetic_order": "none", "formation_energy_with_spin_orbit_eV_per_atom": -0.639, "band_gap_with_spin_orbit_eV": 0.0, "states_at_fermi_level_with_spin_orbit_per_eV_per_atom": 0.18, "dimensions_of_bonding": 3, "is_polar": false, "nearest_neighbours_Å": {"B–B": 1.67, "Co–B": 2.1, "Th–B": 2.87}, "neighbours": {"Th": "20 B at 2.87 to 3.04 Å, 2 Co at 3.08 Å and 3 Th (1 at 3.74 and 2 at 3.82 Å)", "Co": "8 B (2 at 2.10, 4 at 2.11 and 2 at 2.14 Å) and 4 Th at 3.08 Å", "B1": "4 B (1 at 1.67, 1 at 1.76 and 2 at 1.77 Å), 1 Co at 2.10 Å and 4 Th (2 at 2.87 and 2 at 3.04 Å)", "B2": "4 B (1 at 1.69, 1 at 1.76 and 2 at 1.78 Å), 1 Co at 2.14 Å and 4 Th (2 at 2.89 and 2 at 2.97 Å)", "B3": "5 B (1 at 1.67, 2 at 1.76 and 2 at 1.77 Å) and 4 Th (2 at 2.94 and 2 at 2.96 Å)", "B4": "4 B (1 at 1.67, 2 at 1.77 and 1 at 1.78 Å), 1 Co at 2.11 Å and 4 Th (1 at 2.93 and 3 at 2.95 Å)"}, "lowest_mixture_of_other_formulas": [{"formula": "ThB6", "space_group": "Pm-3m", "share_of_atoms": 0.538, "formation_energy_eV_per_atom": -0.528, "structure_is_from": "the Materials Project"}, {"formula": "ThCoB4", "space_group": "I4/mmm", "share_of_atoms": 0.462, "formation_energy_eV_per_atom": -0.623, "structure_is_by_analogy": true}], "energy_above_that_mixture_meV_per_atom": -72}, "measured": ["Measured at an unlisted temperature: a = 5.624 Å, b = 11.228 Å and c = 4.185 Å (Zeitschrift für Naturforschung B 50, 1195, 1995; COD 7209476). The relaxed volume is 0.6% smaller. In the measured cell, the relaxed fractional coordinates put every atom within 0.02 Å of its measured place.", "Measured: volume 10.16 Å³/atom (diffraction)."], "notes_on_the_results": {"notes": ["The relaxed crystal is itself among the listed phases, one from the Materials Project, and the Materials Project or the COD lists a sample in its space group.", "No lower state came from starting with parallel or opposed spins."]}, "run_times": {"relaxation_and_ground_state": ["The learned potential PET-OMat, first guess at the structure, which DFT may not use (26 atoms): 10 s on 4 vCPUs (AMD EPYC).", "Our DFT code, r²SCAN single point, 2 runs (26 atoms): 21 s (140 k-points, light settings) and 24 s (32 k-points, spin-polarised) on 4 vCPUs (AMD EPYC).", "Our DFT code, r²SCAN single point, 11 runs: from 10 s (26 atoms, 160 k-points, light settings) to 58 s (52 atoms, 96 k-points, spin-polarised, light settings) on 16 vCPUs (AMD EPYC), summing to 4.6 min.", "Our DFT code, r²SCAN relaxation (26 atoms, 168 k-points, 6 steps): 21 s on 16 vCPUs (AMD EPYC).", "Our DFT code, r²SCAN single point with band energies (26 atoms, 180 k-points, bands at 177 k-points): 25 s on 16 vCPUs (AMD EPYC).", "Our DFT code, r²SCAN single point with density of states (26 atoms, 72 k-points, 576-point k-mesh for the density of states): 14 s on 16 vCPUs (AMD EPYC).", "Our DFT code, r²SCAN+SOC single point with density of states (26 atoms, 72 k-points, 576-point k-mesh for the density of states): 69 s on 16 vCPUs (AMD EPYC).", "Together these used 1.9 vCPU-hours."]}}